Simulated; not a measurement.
{"material": "amorphous SiO₂/largely crystalline HfO₂ with an oxide layer of 75% Ca and 25% P", "family": "dipole layers between amorphous silica and largely crystalline hafnia", "design": {"dopant": "P", "codopant": "Ca", "share": 75}, "added_cations_1e14_per_cm2": {"Ca": 5.44, "P": 1.81}, "method": "Learned potentials made this structure. NEP89 quenched the two films, and PET-MAD relaxed them, and then, with every mass set to 25 u, melted the middle of the stack at 5000 K, held it at 3200 K for 4.5 ps, cooled it to 1400 K in 9 ps and then to 100 K, and relaxed it. r²SCAN at 500 eV (PAW, Γ point, dipole correction) then relaxed it for up to 12 steps, towards 0.12 eV/Å. Atoms tagged 0 stayed where the potentials put them, and those tagged 2 moved as one body. The undoped stacks' and crystalline oxides' values were calculated beforehand in the DFT code, with the same PAW files. A threshold shift is the vacuum step of a blank, which is the same stack with a layer of HfO₂, less this stack's. In trials with P alone, no chain of bonds joined the silica to the hafnia in 3 of 16 cells. The shift of such a cell is that of two separate faces with the oxide between them, and not of a bonded gate stack.", "check_against_measurements": "This method missed its check: for six elements, differences between mean shifts were 0.32 V off, where 0.25 was allowed and predicting no change gives 0.44. That supports a large change's direction, and not its size. The other quantities are unchecked. No measured shift was compared for Ca. No measured shift was compared for P.", "limits": "There is no silicon channel, gate metal or fixed charge, and the layer was put at the interface by hand. The potentials have no explicit long-range electrostatics. PET-MAD's energies favour large dipoles more than r²SCAN's do, so it probably exaggerates differences between layers. The slab's free faces can set its gap. The melt's height is fixed by an assumed volume for each oxide, which the added thickness mostly repeats.", "note": "This is one small glass. Its step scatters from glass to glass by 0.6 to 1.2 V, depending on the layer, so only the mean of many is a prediction. A state's shares are as the DFT code divides it among the atoms, and another division would give other shares.", "zero_of_the_shifts": "The blank only adds HfO₂ to HfO₂, which should shift nothing, yet its vacuum step lies 0.26 ± 0.05 V from that of the stack with no layer, for an unknown cause. So the zero of these shifts is unsure by about that much, and those from the blank were mostly more negative than the measured ones.", "threshold_shift_of_all_cells_V": {"mean": -0.69, "standard_error": 0.088, "cells": 128, "mean_from_the_stack_with_no_layer": -0.425}, "r2SCAN": {"vacuum_step_hafnia_less_silica_eV": 0.995, "slab_gap_eV": 3.573, "highest_filled_state_shares": {"O": 0.95, "Si": 0.0, "Hf": 0.05, "Ca": 0.0, "P": 0.0}, "lowest_empty_state_shares": {"O": 0.64, "Si": 0.23, "Hf": 0.0, "Ca": 0.12, "P": 0.0}, "threshold_shift_V": -1.449, "largest_force_left_eV_per_angstrom": 0.682, "dopants": {"Ca": {"effective_coordination_number": 4.12, "oxygen_bond_angstrom": 2.326, "share_of_its_oxygens_on_Si": 0.53, "share_of_its_oxygens_on_Hf": 0.47}, "P": {"effective_coordination_number": 3.95, "oxygen_bond_angstrom": 1.543, "share_of_its_oxygens_on_Si": 0.12, "share_of_its_oxygens_on_Hf": 0.62}}, "Si_O_Si_bridges": 42, "oxygens_on_one_Si": 12, "O_O_bonds": 0}, "structure_from_the_learned_potentials": {"cell_angstrom": [10.5, 10.5, 29.0], "elements": "O O Si Si Si O O O Si O O Si O O Si O Si O Si Si O O O O O Si O Si O O O O Si O Si Si O O Si O O O O Si O O O O O O Si O O Si O O O O O O Si O Si O Si Si O O O Si Si O O O O O O O Hf O O Hf O Hf O Hf Hf O Hf O Hf Hf O O Hf O O O Hf O O O O O O Hf O O Hf O O Hf O O Hf O Hf O Hf O Hf Hf Hf O Hf O Hf O O O Hf O O O O O O O O O Hf O O Hf O O O O O O Ca O P P Ca Ca Ca Ca O O Ca O O", "tags": "1110001110011001101110100001111000000010001001111010111100111110101110002211112111212211122112112221222112211121111121111221221112121211221111121111111111111111111", "positions_angstrom": [[4.927, 9.05, 10.534], [9.219, 10.382, 10.886], [10.073, 6.212, 10.151], [5.177, 0.056, 6.752], [10.236, 8.836, 7.138], [8.065, 0.122, 8.452], [1.611, 2.924, 14.216], [2.728, 9.293, 9.148], [6.017, 2.408, 13.551], [1.141, 4.42, 7.532], [4.697, 5.555, 5.572], [0.678, 2.074, 15.227], [5.037, 3.004, 10.556], [2.021, 5.082, 5.167], [1.091, 3.98, 5.966], [10.37, 7.525, 11.122], [2.24, 7.505, 14.671], [6.965, 6.523, 6.715], [8.808, 9.643, 9.5], [4.704, 5.456, 9.176], [0.983, 6.211, 9.282], [5.476, 10.496, 8.315], [7.393, 8.862, 9.831], [4.266, 1.364, 6.353], [8.49, 2.088, 6.723], [3.159, 6.142, 5.698], [2.283, 10.496, 5.382], [4.918, 1.476, 11.049], [9.948, 4.857, 11.047], [10.303, 1.863, 12.101], [4.311, 7.053, 9.145], [9.384, 10.019, 6.342], [2.674, 8.983, 5.896], [4.204, 9.258, 6.473], [2.622, 1.268, 6.366], [8.585, 3.684, 6.379], [8.774, 4.814, 7.559], [2.877, 6.382, 7.285], [2.437, 0.368, 9.361], [6.706, 0.15, 6.146], [2.934, 7.616, 5.014], [1.292, 8.655, 6.727], [1.066, 0.861, 10.057], [8.154, 0.487, 6.873], [1.854, 2.555, 5.787], [0.875, 9.766, 12.117], [3.221, 4.734, 9.241], [5.875, 6.969, 15.144], [3.58, 4.366, 12.439], [9.471, 7.399, 6.946], [4.956, 4.23, 11.652], [7.084, 4.106, 5.788], [7.454, 8.708, 16.888], [0.181, 0.516, 11.329], [7.517, 1.852, 13.401], [2.595, 7.82, 11.195], [10.009, 3.853, 5.533], [5.543, 4.683, 7.935], [1.893, 8.771, 15.6], [8.733, 6.579, 9.221], [6.072, 9.854, 9.713], [9.942, 3.143, 15.629], [1.154, 8.151, 11.909], [2.164, 1.002, 7.925], [3.63, 8.245, 10.019], [2.068, 5.464, 8.348], [10.377, 0.649, 14.915], [3.557, 0.944, 10.374], [5.452, 5.399, 10.624], [8.352, 6.4, 7.578], [6.032, 5.204, 6.462], [10.206, 9.215, 8.719], [9.423, 3.316, 22.342], [1.917, 10.176, 21.723], [10.258, 1.731, 20.534], [8.387, 6.561, 15.968], [5.683, 9.394, 14.274], [4.202, 0.506, 17.679], [3.36, 8.576, 22.171], [7.658, 4.295, 17.233], [9.877, 0.159, 18.206], [7.986, 10.066, 18.522], [10.002, 8.66, 23.986], [5.935, 3.642, 21.082], [1.948, 1.581, 23.648], [3.129, 1.54, 21.985], [3.772, 2.062, 18.737], [5.09, 5.733, 21.032], [8.644, 2.596, 17.051], [4.177, 3.358, 22.138], [8.734, 1.397, 22.137], [0.645, 10.425, 20.015], [10.482, 6.071, 18.213], [6.858, 4.732, 22.882], [6.055, 0.034, 21.062], [4.734, 4.927, 16.689], [9.814, 7.01, 22.1], [7.26, 7.723, 23.913], [5.985, 6.596, 22.961], [0.157, 8.52, 19.862], [9.928, 10.151, 21.846], [1.553, 3.532, 21.848], [2.029, 8.628, 23.802], [6.814, 2.083, 21.946], [2.413, 3.575, 18.166], [0.674, 6.902, 23.561], [1.771, 6.792, 21.863], [4.956, 3.729, 19.165], [6.2, 7.462, 19.986], [9.834, 3.302, 18.452], [1.94, 5.007, 23.871], [0.922, 3.387, 19.85], [10.257, 5.082, 20.464], [5.376, 2.554, 14.985], [0.769, 10.06, 16.64], [3.103, 8.274, 20.202], [8.768, 5.22, 22.103], [1.498, 1.491, 16.506], [3.687, 5.252, 18.435], [5.471, 9.317, 19.257], [1.18, 6.879, 19.733], [3.071, 5.153, 22.162], [0.56, 3.364, 23.542], [2.451, 5.093, 20.134], [8.43, 8.519, 22.508], [9.944, 1.399, 23.83], [3.707, 8.846, 18.28], [7.495, 6.552, 18.62], [7.526, 0.986, 16.966], [7.427, 10.313, 22.506], [6.407, 6.031, 16.899], [9.964, 5.19, 23.883], [7.422, 0.948, 19.749], [5.444, 8.368, 21.724], [7.486, 6.83, 21.51], [5.079, 6.873, 18.32], [3.99, 6.743, 23.223], [4.356, 0.0, 22.409], [3.775, 7.748, 14.095], [7.72, 8.931, 20.23], [8.85, 5.118, 18.902], [1.906, 9.87, 18.32], [7.736, 4.358, 20.393], [0.736, 10.249, 23.436], [4.915, 1.533, 12.661], [4.513, 8.691, 16.331], [2.216, 1.664, 20.016], [2.1, 6.011, 15.246], [9.919, 8.452, 16.489], [1.23, 7.499, 13.369], [8.439, 3.228, 11.78], [6.282, 0.701, 10.612], [8.528, 8.116, 15.918], [5.017, 8.228, 14.941], [8.729, 0.004, 13.52], [3.563, 4.156, 14.882], [1.42, 3.682, 12.135], [0.08, 5.619, 16.091], [4.731, 1.511, 20.416], [6.188, 3.886, 12.705], [5.568, 0.434, 15.967], [8.414, 8.631, 14.51], [2.522, 6.957, 18.149]]}, "structure_after_r2SCAN": {"cell_angstrom": [10.5, 10.5, 29.0], "elements": "O O Si Si Si O O O Si O O Si O O Si O Si O Si Si O O O O O Si O Si O O O O Si O Si Si O O Si O O O O Si O O O O O O Si O O Si O O O O O O Si O Si O Si Si O O O Si Si O O O O O O O Hf O O Hf O Hf O Hf Hf O Hf O Hf Hf O O Hf O O O Hf O O O O O O Hf O O Hf O O Hf O O Hf O Hf O Hf O Hf Hf Hf O Hf O Hf O O O Hf O O O O O O O O O Hf O O Hf O O O O O O Ca O P P Ca Ca Ca Ca O O Ca O O", "tags": "1110001110011001101110100001111000000010001001111010111100111110101110002211112111212211122112112221222112211121111121111221221112121211221111121111111111111111111", "positions_angstrom": [[4.942, 9.048, 10.53], [9.241, 10.384, 10.888], [10.098, 6.182, 10.165], [5.177, 0.056, 6.752], [10.236, 8.836, 7.138], [8.065, 0.122, 8.452], [1.566, 3.183, 14.413], [2.765, 9.288, 9.118], [6.034, 2.406, 13.505], [1.141, 4.42, 7.532], [4.697, 5.555, 5.572], [0.844, 2.097, 15.38], [5.044, 3.029, 10.528], [2.021, 5.082, 5.167], [1.091, 3.98, 5.966], [10.437, 7.423, 11.204], [2.406, 7.483, 14.768], [6.965, 6.523, 6.715], [8.82, 9.657, 9.517], [4.708, 5.467, 9.18], [0.979, 6.231, 9.244], [5.476, 10.496, 8.315], [7.405, 8.864, 9.812], [4.266, 1.364, 6.353], [8.49, 2.088, 6.723], [3.159, 6.142, 5.698], [2.283, 10.496, 5.382], [4.926, 1.5, 11.014], [9.985, 4.79, 10.988], [10.407, 1.822, 12.169], [4.351, 7.066, 9.102], [9.384, 10.019, 6.342], [2.674, 8.983, 5.896], [4.204, 9.258, 6.473], [2.622, 1.268, 6.366], [8.585, 3.684, 6.379], [8.774, 4.814, 7.559], [2.877, 6.382, 7.285], [2.43, 0.353, 9.37], [6.706, 0.15, 6.146], [2.934, 7.616, 5.014], [1.292, 8.655, 6.727], [1.07, 0.775, 10.104], [8.154, 0.487, 6.873], [1.854, 2.555, 5.787], [0.929, 9.683, 12.143], [3.226, 4.746, 9.229], [6.088, 6.974, 15.227], [3.612, 4.354, 12.462], [9.471, 7.399, 6.946], [4.973, 4.238, 11.649], [7.084, 4.106, 5.788], [7.564, 8.495, 16.845], [0.198, 0.441, 11.413], [7.517, 1.833, 13.329], [2.628, 7.773, 11.158], [10.009, 3.853, 5.533], [5.543, 4.683, 7.935], [1.937, 8.7, 15.706], [8.76, 6.576, 9.216], [6.087, 9.857, 9.72], [10.046, 2.908, 15.989], [1.226, 8.077, 11.972], [2.164, 1.002, 7.925], [3.654, 8.239, 10.004], [2.068, 5.464, 8.348], [10.734, 0.631, 14.963], [3.577, 0.96, 10.33], [5.438, 5.42, 10.627], [8.352, 6.4, 7.578], [6.032, 5.204, 6.462], [10.206, 9.215, 8.719], [9.894, 3.554, 22.396], [2.388, 10.414, 21.777], [10.622, 1.95, 20.584], [8.898, 6.501, 16.186], [5.978, 9.374, 14.319], [4.568, 0.696, 17.753], [3.831, 8.814, 22.226], [7.957, 4.287, 17.515], [10.205, 0.52, 18.23], [8.39, 9.978, 18.316], [10.473, 8.898, 24.041], [6.365, 3.917, 21.08], [2.419, 1.819, 23.702], [3.6, 1.778, 22.039], [4.155, 2.27, 18.781], [5.56, 5.978, 21.107], [8.839, 2.409, 17.604], [4.648, 3.596, 22.192], [9.205, 1.635, 22.191], [1.055, 10.672, 20.091], [10.914, 6.25, 18.249], [7.329, 4.97, 22.936], [6.537, 0.264, 21.016], [5.082, 4.999, 16.744], [10.285, 7.248, 22.155], [7.731, 7.961, 23.967], [6.456, 6.834, 23.016], [0.551, 8.763, 19.893], [10.399, 10.389, 21.901], [2.023, 3.77, 21.902], [2.5, 8.866, 23.856], [7.33, 2.22, 21.624], [2.751, 3.769, 18.16], [1.145, 7.14, 23.616], [2.242, 7.03, 21.917], [5.298, 3.969, 19.26], [6.583, 7.642, 20.047], [10.31, 3.547, 18.526], [2.411, 5.245, 23.925], [1.34, 3.636, 19.906], [10.686, 5.335, 20.52], [5.412, 2.54, 14.95], [1.072, 10.16, 16.74], [3.557, 8.511, 20.273], [9.238, 5.458, 22.157], [1.89, 1.535, 16.493], [3.999, 5.46, 18.423], [5.89, 9.463, 19.246], [1.531, 7.081, 19.796], [3.542, 5.391, 22.217], [1.031, 3.602, 23.596], [2.875, 5.314, 20.169], [8.901, 8.757, 22.562], [10.415, 1.637, 23.884], [4.069, 9.034, 18.357], [7.888, 6.745, 18.716], [8.027, 0.765, 16.541], [7.898, 10.551, 22.56], [6.766, 6.111, 17.015], [10.435, 5.428, 23.937], [7.75, 1.221, 19.12], [5.915, 8.606, 21.779], [7.954, 7.103, 21.54], [5.46, 6.974, 18.392], [4.461, 6.981, 23.277], [4.826, 0.238, 22.464], [3.957, 7.812, 14.233], [8.11, 9.286, 20.221], [9.254, 5.309, 18.934], [2.269, 10.062, 18.375], [8.186, 4.598, 20.473], [1.207, 10.487, 23.49], [4.908, 1.548, 12.623], [4.754, 8.816, 16.378], [2.612, 1.904, 20.068], [2.341, 5.997, 15.372], [9.89, 8.811, 16.978], [1.457, 7.433, 13.419], [8.521, 3.121, 11.753], [6.288, 0.723, 10.579], [8.854, 8.049, 16.075], [5.257, 8.249, 15.02], [8.671, 0.176, 14.267], [3.766, 4.207, 15.006], [1.447, 3.694, 12.269], [0.511, 5.106, 16.314], [5.123, 1.665, 20.416], [6.216, 3.88, 12.674], [5.79, 0.5, 15.981], [8.977, 8.487, 14.649], [2.901, 7.194, 18.226]]}, "run_times": ["melt and quench of 2 cells with the learned potential PET-MAD, 64 runs (163 atoms): 2,156 to 5,299 s each on 4 vCPUs (AMD EPYC, Intel Xeon).", "r²SCAN relaxation, 128 runs (163 atoms): 114 to 1,486 s each on 16 vCPUs (AMD EPYC, Intel Xeon).", "HSE06 single point, 4 runs (163 atoms): 415 to 686 s each on 16 vCPUs (AMD EPYC, Intel Xeon)."]}